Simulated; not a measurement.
{"formula": "TlTaOCl4", "space_group": "C2", "property": "relaxed structure and formation energy", "method": {"name": "r²SCAN+rVV10", "program": "our DFT code", "known_error": "On layered crystals in our tests, it missed measured formation enthalpies by 0.08 eV per atom and volumes by 1.9% on average. Its competing phases and elements may have used any of our builds. Put on one zero, their energies agreed within 0.13 meV per atom in nine of ten, but about one magnetic run in fifty ended in another state."}, "notes": ["A learned potential took the relaxation's first steps, and DFT finished it. No distortion of lower symmetry was looked for, except any that an order of spins or orbitals brings, so the crystal may be unstable against one.", "The values with spin–orbit coupling rest on a further run, with no atom moved. All the others leave it out. In our tests on six compounds, our DFT code and VASP differed by 0.01 eV per atom on average in the coupling's effect on the formation energy.", "The hull is built from a list of measured and predicted phases of these elements, in the same method. Most of those were relaxed by a learned potential and then loosely by DFT, which in a few left the potential's cell as it was.", "In our tests the cohesive energies of 22 transition metals missed by 0.4 eV per atom on average, and a compound carries its elements' errors in proportion.", "Without spin–orbit coupling, which lowers free atoms of Tl, Pb, Bi and Po, the cohesive energy is too high.", "A label such as Cl1 counts that element's sites, in the structure's order.", "The formation energy is relative to hcp Tl, bcc Ta, O₂ molecules and Cl₂ molecules.", "The gap of a halide in r²SCAN+rVV10 is typically 25 to 35% too narrow, by our tests."], "structure": {"cell": {"a": 12.153, "b": 3.886, "c": 7.4, "beta": 108.68}, "sites": [["Tl", "2a", 0, 0, 0], ["Ta", "2b", 0, 0.471, 0.5], ["O", "2b", 0, -0.0008, 0.5], ["Cl", "4c", 0.1419, 0.5071, 0.3412], ["Cl", "4c", 0.1489, 0.5068, 0.8034]], "relaxed_in": "r²SCAN+rVV10", "before_relaxation": {"source": "a calculated one from the Open Quantum Materials Database", "space_group": "C2", "cell": {"a": 13.548, "b": 3.933, "c": 7.483, "beta": 107.27}, "sites": [["Tl", "2a", 0, 0, 0], ["Ta", "2b", 0, 0.4728, 0.5], ["O", "2b", 0, 0.0021, 0.5], ["Cl", "4c", 0.1294, 0.5097, 0.3404], ["Cl", "4c", 0.1317, 0.5096, 0.7969]]}}, "values": {"formation_energy_eV_per_atom": -1.87, "energy_above_hull_meV_per_atom": 0, "cohesive_energy_eV_per_atom": 4.55, "band_gap_eV": 2.42, "gap_is_direct": false, "least_direct_gap_eV": 2.83, "density_g_per_cm3": 5.45, "volume_Å3_per_atom": 23.64, "magnetic_order": "none", "formation_energy_with_spin_orbit_eV_per_atom": -1.841, "band_gap_with_spin_orbit_eV": 2.37, "least_direct_gap_with_spin_orbit_eV": 2.73, "dimensions_of_bonding": 2, "is_polar": true, "nearest_neighbours_Å": {"Ta–O": 1.83, "Ta–Cl": 2.38, "Tl–Cl": 3.2}, "neighbours": {"Tl": "8 Cl at 3.20 to 3.31 Å [TlCl₈ cube]", "Ta": "2 O at 1.83 and 2.05 Å (180° apart) and 4 Cl (2 at 2.38 and 2 at 2.39 Å) [TaO₂Cl₄ octahedron, uneven bonds, angles 87 to 93°]", "O": "2 Ta at 1.83 and 2.05 Å (180° apart)", "Cl1": "1 Ta at 2.38 Å and 2 Tl at 3.20 and 3.23 Å", "Cl2": "1 Ta at 2.39 Å and 2 Tl at 3.28 and 3.31 Å"}, "shortest_distances_of_other_pairs_Å": {"Tl–O": 3.7, "Tl–Tl": 3.89, "Ta–Ta": 3.89}, "lowest_mixture_of_other_formulas": [{"formula": "TlTaCl6", "space_group": "C2/c", "share_of_atoms": 0.686, "formation_energy_eV_per_atom": -1.597, "structure_is_from": "the Materials Project"}, {"formula": "Ta2O5", "space_group": "C2/c", "share_of_atoms": 0.2, "formation_energy_eV_per_atom": -3.132, "structure_is_by_analogy": true}, {"formula": "TlCl", "space_group": "Pm-3m", "share_of_atoms": 0.114, "formation_energy_eV_per_atom": -1.214, "structure_is_from": "the Materials Project"}], "energy_above_that_mixture_meV_per_atom": -10}, "notes_on_the_results": {"notes": ["Through its 8 Cl, Tl shares faces with 2 Tl, and edges with 4 Ta. Through its 2 O and 4 Cl, Ta shares edges with 4 Tl, and corners with 2 Ta (Ta–O–Ta 180°).", "The strongest bonds, judged by their lengths, form layers, and the shortest contact between those is Cl–Cl at 3.50 Å.", "Another structure of this formula, one built by analogy with a form of TlNbOCl₄, in space group Pbca, lies 5 meV per atom above the crystal, which counts as a tie, and its volume is about 9% larger.", "No moments survive from a start with parallel spins.", "The band gap is indirect, from the zone-boundary point k = (0, 0, 0.5) to the zone-boundary point k = (0.5, 0.5, 0). The least direct gap lies at the zone-boundary point k = (0, 0, 0.5). Here k is in the reciprocal axes of the conventional cell."]}, "run_times": {"relaxation_and_ground_state": ["The learned potential PET-MAD, first guess at the structure, which DFT may not use (7 atoms): 16 s on 4 vCPUs (AMD EPYC).", "Our DFT code, r²SCAN+rVV10 single point, 2 runs (7 atoms): 8 s (36 k-points) and 10 s (60 k-points, spin-polarised) on 4 vCPUs (Intel Xeon).", "Our DFT code, r²SCAN+rVV10 relaxation (7 atoms, 60 k-points, 7 steps): 22 s on 4 vCPUs (Intel Xeon).", "Our DFT code, r²SCAN+rVV10 relaxation (7 atoms, 225 k-points, 3 steps): 14 s on 16 vCPUs (Intel Xeon).", "Our DFT code, r²SCAN+rVV10 single point with band energies (7 atoms, 60 k-points, bands at 139 k-points): 16 s on 16 vCPUs (Intel Xeon).", "Our DFT code, r²SCAN+rVV10 single point with band energies (7 atoms, 60 k-points, bands at 38 k-points): 16 s on 4 vCPUs (Intel Xeon).", "Our DFT code, r²SCAN+rVV10+SOC single point with band energies (7 atoms, 36 k-points, bands at 12 k-points): 3 s on 16 vCPUs (AMD EPYC).", "Together these used 14 vCPU-minutes."]}}